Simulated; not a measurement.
{"formula": "FeGaRuO6", "space_group": "P-31c", "property": "Bader charges", "method": {"name": "r²SCAN+U (U = 2.5 eV on Fe), with Bader's analysis of the density", "program": "our DFT code", "known_error": "In our tests on over 100 crystals, our DFT code's and VASP's mean charges of an element differed by 0.01 e in the median, and by about 0.3 e at most, in perchlorates, where our DFT code's match a calculation with all the electrons."}, "notes": ["A Bader charge is not an oxidation state: in a salt it's usually smaller, and in an alloy it also counts how the atoms share the space.", "Our own script averages the atoms' charges, and gives any maximum of the density on a bond between two like atoms of a non-metal or metalloid to those atoms.", "Electrons between the atoms, as in an electride, count as an atom's unless the density has a maximum there.", "The remaining notes are on the crystal's structure and ground state.", "r²SCAN+U can choose the wrong magnetic order, or give one to a crystal that really has none."], "caution": "The crystal's structure or ground state is in some doubt; see the notes after the results.", "structure": {"cell": {"a": 4.961, "c": 8.637}, "sites": [["Fe", "2b", 0, 0, 0], ["Ga", "2c", "1/3", "2/3", 0.25], ["Ru", "2d", "2/3", "1/3", 0.25], ["O", "12i", 0.0078, 0.3479, 0.6286]], "relaxed_in": "r²SCAN+U (U = 2.5 eV on Fe)", "starting_structure": "a calculated one from the Alexandria database"}, "values": {"mean_charges_e": {"Fe": 1.99, "Ga": 2.02, "Ru": 2.24, "O": -1.04}, "mean_basin_volumes_Å3": {"Fe": 7.8, "Ga": 6.7, "Ru": 9.2, "O": 11.4}}, "ground_state": {"method": "r²SCAN+U", "program": "our DFT code", "energy_above_hull_meV_per_atom": 100, "magnetic_order": "ferrimagnetic"}, "notes_on_the_results": {"notes": ["The remaining notes are on the crystal's structure and ground state.", "The Ru ions lie on a symmetry axis and, by a rough count from the net moment, may have their d level partly filled. Uniform strains that split it led to no clearly lower state, but no run started from a Jahn–Teller distortion that alternates from ion to ion. So r²SCAN+U could have missed a gap that needs such a distortion, or an order of the orbitals or charges.", "The crystal comes out as a metal with its U, which suits insulators: a U favours moments, and an order of charges or orbitals that would open a gap can be missed.", "The ground state leaves out spin–orbit coupling, which is strong on Ru, and can change or remove the moments, and with them the order and any gap."]}, "run_times": {"this_property": ["Our DFT code, r²SCAN+U single point with Bader charges (18 atoms, 600 k-points, spin-polarised): 29 s on 16 vCPUs (AMD EPYC)."]}}